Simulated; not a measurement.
{"fragment": "MoO2(CH3C(O)CHC(CH2)O)(acac)", "formula": "MoC10H13O6", "abbreviations": {"acac": "acetylacetonate, C5H7O2"}, "face": "Mo(321)", "about": "Part of a network of reactions for the thermal atomic layer deposition of Mo on itself. The slab was cut from the crystal at rev-vdW-DF2's lattice (a = 3.149 Å), and is 8.2 Å thick, with its lowest 45% of atoms held. It has narrow (110) terraces, between close-packed steps. In rev-vdW-DF2's tests of this slab with Cl, CO and an adatom, a finer k-mesh than the energies' moved an energy of adsorption by up to 0.02 eV (0.9%), a wider cell (where the site was the same) by 0.010 eV (0.5%), and more held layers by 0.007 eV (0.4%), where the percentages are of those energies' mean size.", "method": "Plane-wave PAW DFT. rev-vdW-DF2 made the structures and vibrations, from starts that learned potentials proposed, and r²SCAN+rVV10, optB88-vdW and RPBE are single points on those structures. optB88-vdW is close kin to rev-vdW-DF2, so their agreement shows little, and RPBE has no dispersion, so it binds large fragments too weakly. A star marks what is adsorbed. Each fragment is alone in its cell on a clean face, where a film that grows is crowded and rough. Energies are electronic, with no zero-point energy unless they say so. The slab is Mo99, with its lowest 45 atoms held, in a cell of 1.67 nm² by 27.5 Å, with a dipole correction. Its k-mesh is 2×2 shifted for structures and 2×2 shifted for energies, which are extrapolated from a Gaussian smearing of 0.2 eV. Each energy had a search for lower electronic states. rev-vdW-DF2's also tested for a magnet, and the other methods have spin only where it found one. Free molecules and solids were relaxed in rev-vdW-DF2 too, in cells and meshes of their own, and each method has one cutoff for them and the slab. Atoms count as bonded within 1.22 times the sum of their covalent radii plus 0.1 Å, and hollows of different stacking aren't told apart. Wavenumbers are with the slab held still, so by the reduced mass the stretch of a bond to one of its atoms is too low, by up to about half where that atom is much the lighter.", "search": "The learned potential PET-MAD relaxed 112 starts, which were made by docking it at random sites. It then tried 96 changes to the lowest. Another learned potential relaxed 144 more starts. DFT relaxed 6 of the proposed structures. Its state came from none of those searches' starts, but from a second search or a saddle's descent.", "known_errors": ["Against 9 binding energies of H, O and small molecules on Ru, Rh and Ir, derived from measurements, the mean absolute error was 0.33 eV (29% of the mean size) in rev-vdW-DF2, 0.49 (43%) in r²SCAN+rVV10, 0.33 (29%) in optB88-vdW and 0.29 (25%) in RPBE. In rev-vdW-DF2, all of them were too strong. RPBE's error is mostly that of NH₃ and two alkanes, which it binds too weakly or not at all. In rev-vdW-DF2, 7 differences between them of over 0.2 eV (0.61 on average) were 25% off, and 100% had the right sign. So rev-vdW-DF2 missed our pass mark (0.2 eV and 25%, with differences under 50% off and 85% right in sign). Trends between faces are barely tested. No measured case had a halogen, a precursor or a large ligand, or was on Mo or a compound.", "In all 26 whole reactions that were checked against tabulated enthalpies (of metal halides, carbonyls and RuO₄), all four methods put the way from the gaseous precursor to the film too far uphill, by a mean 1.6 to 1.9 eV a molecule (47% to 57% of the mean size). Their spread doesn't show this error, and how it's shared among the steps is unknown.", "A random 75 early fragments were searched again, about three times as hard and from another seed. In rev-vdW-DF2 that found a state over 0.1 eV lower (3% of a mean formation energy) in 6 of them, by at most 0.8 eV. The larger ones among them had had about 50 to 65 starts on PET-MAD, where later ones have 112."], "first_starts_that_became_something_else_on_PET-MAD": {"MoO(CH3C(O)CHC(CH2)O)(acac)* + O*": 6, "MoO2(acac)* + CH3C(O)CHC(CH2)O*": 4, "MoO2(CH3C(O)CC(CH2)O)(acac)* + H*": 4, "MoO2(CH3C(O)CHC(CH2)O)* + acac*": 3, "others": 3}, "formation_energy_eV": {"reaction": "Mo(solid) + 10 CH4(g) + 6 H2O(g) → MoO2(CH3C(O)CHC(CH2)O)(acac)* + 19.5 H2(g)", "rev-vdW-DF2": 2.39, "r²SCAN+rVV10": 2.96, "optB88-vdW": 2.13, "RPBE": 8.71, "range": "6.58 eV, 163% of their mean size (0.83 eV without RPBE)", "signs": "agree"}, "in_rev-vdW-DF2": {"bonded": "Mo to 6 Mo; C to 2 Mo (×2); H to 1 Mo (×2); C to 1 Mo (×5); O to 2 Mo (×3); O to 1 Mo; O to 3 Mo", "bonds_to_the_slab_Å": {"Mo1–Mo(s)": [2.62, 2.65, 2.76, 2.94, 3.22, 3.23], "C2–Mo(s)": [2.36, 2.38], "H4–Mo(s)": [2.17], "C5–Mo(s)": [2.25], "C7–Mo(s)": [2.43, 2.44], "H8–Mo(s)": [2.06], "C9–Mo(s)": [2.23], "O14–Mo(s)": [2.11, 2.12], "C19–Mo(s)": [2.49], "O20–Mo(s)": [2.13, 2.19], "C21–Mo(s)": [2.29], "C23–Mo(s)": [2.34], "O28–Mo(s)": [2.17], "O29–Mo(s)": [1.93, 2.02], "O30–Mo(s)": [2.04, 2.19, 2.23]}, "own_bonds_Å": {"C2–C5": 1.48, "Mo1–O6": 2.03, "C5–O6": 1.33, "C5–C7": 1.48, "C7–H8": 1.15, "C7–C9": 1.52, "C9–C10": 1.52, "C9–O14": 1.4, "C15–C19": 1.51, "C19–O20": 1.38, "C19–C21": 1.42, "C21–C23": 1.44, "C23–C24": 1.51, "Mo1–O28": 2.11, "C23–O28": 1.38, "Mo1–O29": 2.16, "Mo1–O30": 2.04}, "bader_charge_e": -4.19, "bader_charges_e": {"Mo1": 1.23, "C2": -0.37, "C5": 0.52, "O6": -1.09, "C7": -0.32, "C9": 0.29, "C10": 0.01, "O14": -1.03, "C15": 0.02, "C19": 0.4, "O20": -1.1, "C21": -0.15, "C23": 0.39, "C24": 0.04, "O28": -1.07, "O29": -0.98, "O30": -1.12}, "work_function_eV": {"clean": 4.46, "with_it": 4.2}, "d_band_centre_of_the_bonded_atoms_when_clean_eV": -0.19, "largest_move_of_a_slab_atom_Å": 0.25, "wavenumbers_cm-1": "82 106 108 115 131 148 154 162 172 177 200 205 214 225 227 240 246 262 268 277 281 297 316 342 359 362 382 412 425 438 463 471 483 497 519 533 536 557 575 577 627 636 666 754 772 821 840 862 939 952 975 988 989 1005 1013 1015 1033 1079 1116 1118 1172 1181 1235 1242 1269 1270 1312 1332 1349 1351 1401 1405 1408 1414 1424 1435 1457 2430 2589 2864 2909 2910 2914 2952 2961 2998 3030 3031 3041 3072", "poses_and_their_eV_above_it_on_the_structures_mesh": [["Mo to 6 Mo; C to 2 Mo (×2); H to 1 Mo (×2); C to 1 Mo (×5); O to 2 Mo (×3); O to 1 Mo; O to 3 Mo", 0.0], ["Mo to 5 Mo; C to 2 Mo; C to 1 Mo (×5); O to 2 Mo (×4); O to 1 Mo; O to 3 Mo", 0.24], ["Mo to 6 Mo; C to 3 Mo; H to 1 Mo; O to 1 Mo; C to 1 Mo (×5); O to 2 Mo (×3); O to 3 Mo", 0.57], ["Mo to 5 Mo; C to 2 Mo; H to 1 Mo; C to 1 Mo (×4); O to 2 Mo (×3); O to 1 Mo; O to 3 Mo", 0.84], ["Mo to 6 Mo; C to 3 Mo; C to 1 Mo (×6); O to 2 Mo (×4); O to 3 Mo", 0.98], ["Mo to 6 Mo; C to 3 Mo; H to 1 Mo; C to 1 Mo (×4); O to 2 Mo (×3); O to 1 Mo; O to 3 Mo", 1.0]], "structure_Å": "Mo1 0.00 0.00 0.94; C2 -3.32 1.40 1.58; H3 -2.71 2.08 2.20; H4 -4.39 1.39 1.93; C5 -2.74 0.04 1.58; O6 -1.59 -0.21 2.19; C7 -3.57 -1.02 0.98; H8 -4.66 -0.77 1.22; C9 -3.43 -2.50 1.28; C10 -4.50 -2.96 2.27; H11 -4.47 -4.06 2.40; H12 -4.30 -2.51 3.26; H13 -5.50 -2.69 1.91; O14 -2.22 -3.11 1.61; C15 5.38 -2.91 2.53; H16 5.76 -3.66 1.82; H17 6.21 -2.29 2.90; H18 4.95 -3.45 3.39; C19 4.30 -2.05 1.92; O20 3.27 -2.79 1.38; C21 4.14 -0.72 2.39; H22 4.98 -0.32 2.95; C23 3.08 0.19 2.07; C24 3.07 1.55 2.73; H25 2.55 2.30 2.12; H26 2.55 1.48 3.70; H27 4.10 1.90 2.90; O28 1.85 -0.39 1.88; O29 0.23 -2.06 1.53; O30 1.09 1.63 0.37; Mo(s) -0.72 -0.95 -1.43; Mo(s) 1.70 0.44 -1.42; Mo(s) -2.76 0.67 -0.59; Mo(s) -0.55 2.13 -0.73; Mo(s) -0.70 -3.05 0.15; Mo(s) 1.77 -1.80 0.24; Mo(s) -4.87 2.31 0.02; Mo(s) -5.23 -0.59 -0.75; Mo(s) -3.05 -4.36 0.11; Mo(s) 4.29 -0.31 0.14; Mo(s) 3.79 -3.36 -0.68; Mo(s) 1.93 3.35 -0.69"}, "run_times": ["a search for a fragment's poses with the learned potential PET-MAD (129 atoms): 2,538 s on 16 vCPUs (Intel Xeon).", "relaxations with a learned potential, and not DFT (129 atoms): 37 s on one shared H100.", "rev-vdW-DF2 relaxation of a slab, 7 runs (99 to 129 atoms): 82 to 1,781 s each on 16 vCPUs (AMD EPYC, Intel Xeon).", "rev-vdW-DF2 single point on a slab, with a search for lower electronic states, 3 runs (99 to 129 atoms): 55 to 1,338 s each on 16 vCPUs (AMD EPYC, Intel Xeon).", "r²SCAN+rVV10 single point on a slab, with a search for lower electronic states, 2 runs (99 to 129 atoms): 239 to 624 s each on 16 vCPUs (AMD EPYC, Intel Xeon).", "optB88-vdW single point on a slab, with a search for lower electronic states, 2 runs (99 to 129 atoms): 102 to 105 s each on 16 vCPUs (AMD EPYC).", "RPBE single point on a slab, with a search for lower electronic states, 2 runs (99 to 129 atoms): 40 to 90 s each on 16 vCPUs (AMD EPYC).", "rev-vdW-DF2 force constants of an adsorbate by finite differences in the DFT code, 5 runs (129 atoms): 1,434 to 5,693 s each on 16 vCPUs (AMD EPYC, Intel Xeon)."]}